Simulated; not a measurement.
{"formula": "Li6Ni2O7", "space_group": "P-1", "property": "spin–orbit splittings at the band edges", "method": {"name": "r²SCAN with spin–orbit coupling", "program": "dft", "known_error": "In our tests on 11 semiconductors with no atom heavier than tellurium, r²SCAN's split-off energies were typically 5% under the measured ones (in Carrier and Wei, arXiv:cond-mat/0403409), while its gaps are usually too narrow, and its spin splittings have had only one test against measurement (Sakano et al., arXiv:1205.3005)."}, "notes": ["The bands, and so the gap, were made self-consistent with spin–orbit coupling, with no atom moved.", "The crystal has an inversion, which with time reversal keeps every level twofold, so no band's spins are split.", "Coordinates of k are in the reciprocal axes of the conventional cell.", "The remaining notes are on the crystal's structure and ground state.", "In a compound of low-spin Fe, Co or Ni without moments, the gap in r²SCAN+U can be too wide as well as too narrow."], "values": {"r²SCAN_gap_without_the_coupling_eV": 0.86, "r²SCAN_gap_with_the_coupling_eV": 0.86, "valence_top_at": "zone-boundary point k = (0, 0.5, −0.5)", "conduction_bottom_at": "Γ", "valence_spin_splitting_meV": 0, "valence_spin_splitting_coefficient_α_eV_Å": 0, "conduction_spin_splitting_meV": 0, "conduction_spin_splitting_coefficient_α_eV_Å": 0}, "structure": {"cell": {"a": 4.831, "b": 4.911, "c": 5.625, "alpha": 87.87, "beta": 73.49, "gamma": 78.82}, "sites": [["Li", "2i", 0.2711, 0.58, 0.4413], ["Li", "2i", 0.2695, 0.1329, 0.1693], ["Li", "2i", 0.2804, 0.1345, 0.7026], ["Ni", "2i", 0.2465, 0.6292, 0.9352], ["O", "1a", 0, 0, 0], ["O", "2i", 0.0043, 0.5072, 0.7732], ["O", "2i", 0.4644, 0.7618, 0.6446], ["O", "2i", 0.4879, 0.7121, 0.1172]], "relaxed_in": "r²SCAN+U (U = 2.4 eV on Ni)", "starting_structure": "a calculated one from the Open Quantum Materials Database"}, "ground_state": {"method": "r²SCAN+U", "program": "dft", "energy_above_hull_meV_per_atom": 60, "magnetic_order": "none"}, "notes_on_the_results": {"notes": ["Without the coupling, neither edge is a threefold level that lies clear of the other bands, so no split-off energy is given."]}, "run_times": {"this_property": ["r²SCAN single point (15 atoms, 75 k-points): 9 s on 4 vCPUs (Intel Xeon).", "r²SCAN single point (15 atoms, 320 k-points): 18 s on 16 vCPUs (Intel Xeon).", "r²SCAN single point with band energies, 3 runs (15 atoms, 196 k-points): from 8 s (bands at 15 k-points) to 13 s (bands at 557 k-points) on 16 vCPUs (Intel Xeon), summing to 30 s.", "r²SCAN+SOC single point with band energies (15 atoms, 140 k-points, with a search for the band edges over many further k-points): 17 s on 16 vCPUs (Intel Xeon).", "Together these used 18 vCPU-minutes."]}}